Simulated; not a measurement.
{"formula": "KNd3Te8", "space_group": "P2_1/c", "property": "electric field gradients and quadrupole couplings", "method": {"name": "r²SCAN+rVV10", "program": "our DFT code", "known_error": "In our tests on 74 crystals, 83 quadrupole couplings of various elements lay typically 10% from the measured ones, and within 25% four times in five, though small ones can be far off."}, "notes": ["The gradients are for atoms at rest. Vzz is the tensor's principal value of largest size. A coupling is the size of eQVzz/h, for the isotope's tabulated quadrupole moment Q (Stone, IAEA, INDC(NDS)-0833, 2021). A site's number counts its element's sites in the structure's order.", "Spin–orbit coupling is left out, which can move the gradients at and beside Te. In our tests it moved some heavy elements' by next to nothing, and Bi's in Bi₂Se₃ by over half.", "Any hyperfine field from the 4f moments of Nd is left out.", "The remaining notes are on the crystal's structure and ground state.", "Nd is calculated as trivalent, with its 4f electrons held in the core, so their moment and levels are left out. Its PAW file is pslibrary's, regenerated with an added f projector that was set by agreement with VASP.", "Without spin–orbit coupling, a narrow gap in r²SCAN+rVV10 of a compound of Sb, Te, Hg or Tl can be too wide as well as too narrow.", "With spin–orbit coupling a gap in r²SCAN+rVV10 is usually too narrow, so it needn't be nearer the real one than the gap without.", "The ground state's values with spin–orbit coupling are our DFT code's without it, plus the changes that VASP finds in r²SCAN, since our DFT code can't add it with our PAW files that hold 4f electrons in the core."], "caution": "The crystal's structure or ground state is in some doubt; see the notes after the results.", "values": {"sites": {"K": {"Vzz_1e21_V_per_m2": 0.28, "asymmetry": 0.39, "Vzz_axis": "at 64° to its shortest bond (to Te)", "isotope": "39K", "quadrupole_coupling_size_MHz": 0.409, "highest_NQR_line_MHz": 0.21}, "Nd1": {"Vzz_1e21_V_per_m2": null}, "Nd2": {"Vzz_1e21_V_per_m2": null}, "Nd3": {"Vzz_1e21_V_per_m2": null}, "Te1": {"Vzz_1e21_V_per_m2": -65.1, "asymmetry": 0.19}, "Te2": {"Vzz_1e21_V_per_m2": 63.2, "asymmetry": 0.2}, "Te3": {"Vzz_1e21_V_per_m2": 64.0, "asymmetry": 0.17}, "Te4": {"Vzz_1e21_V_per_m2": -41.3, "asymmetry": 0.16}, "Te5": {"Vzz_1e21_V_per_m2": 81.6, "asymmetry": 0.05}, "Te6": {"Vzz_1e21_V_per_m2": -7.85, "asymmetry": 0.34}, "Te7": {"Vzz_1e21_V_per_m2": -7.73, "asymmetry": 0.16}, "Te8": {"Vzz_1e21_V_per_m2": -8.17, "asymmetry": 0.1}}}, "structure": {"cell": {"a": 13.926, "b": 12.906, "c": 8.976, "beta": 99.24}, "sites": [["K", "4e", 0.0361, 0.091, 0.2591], ["Nd", "4e", 0.3438, 0.7492, 0.0864], ["Nd", "4e", 0.3475, 0.0849, 0.0799], ["Nd", "4e", 0.3496, 0.084, 0.5948], ["Te", "4e", 0.1568, 0.7243, 0.7896], ["Te", "4e", 0.1636, 0.5802, 0.5509], ["Te", "4e", 0.1644, 0.579, 0.0308], ["Te", "4e", 0.1656, 0.0967, 0.7911], ["Te", "4e", 0.1679, 0.2493, 0.542], ["Te", "4e", 0.4116, 0.5797, 0.8507], ["Te", "4e", 0.4136, 0.5855, 0.356], ["Te", "4e", 0.4171, 0.2454, 0.3545]], "relaxed_in": "r²SCAN+rVV10", "starting_structure": "a calculated one from the Materials Project"}, "ground_state": {"method": "r²SCAN+rVV10", "program": "our DFT code", "energy_above_hull_meV_per_atom": 0, "magnetic_order_without_4f_moments": "none"}, "notes_on_the_results": {"notes": ["In 10²¹ V/m², Vzz comes out as +2.03 (asymmetry 0.78) at Nd1, +4.46 (asymmetry 0.23) at Nd2 and +4.17 (asymmetry 0.23) at Nd3. That isn't given as a value, since the 4f electrons are frozen as a round shell, which leaves out their own gradient.", "The remaining notes are on the crystal's structure and ground state.", "The ground state's band edges weren't searched for again with spin–orbit coupling, so its gap with that may be too wide."]}, "run_times": {"this_property": ["Our DFT code, r²SCAN+rVV10 single point with electric field gradients (48 atoms, 36 k-points): 3.0 min on 16 vCPUs (Intel Xeon)."]}}